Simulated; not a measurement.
{"formula": "Cs2KScSb2", "space_group": "Ibam", "property": "Mössbauer parameters", "of": {"nucleus": "121Sb"}, "method": {"name": "r²SCAN+rVV10", "program": "dft", "known_error": "In our tests its isomer shifts missed 16 measured ones by 0.5 mm/s on average, and its quadrupole couplings missed 83 measured ones of various elements, three of them Sb's, by 10% in the median."}, "notes": ["The parameters are for atoms at rest. Velocities are for the γ ray of 37.13 keV. The coupling is eQVzz, for the ground level's tabulated quadrupole moment Q of −543 mb (Stone, IAEA, INDC(NDS)-0833, 2021).", "The isomer shift is against InSb, from the density at the nucleus by a straight line that is fitted to the measured shifts of 16 sites. In our tests that line put InSb itself at +0.47 mm/s, and not at zero. How well it ranks similar crystals hasn't been tested.", "Spin–orbit coupling is left out, which can move the gradients at and beside Sb. In our tests it moved some heavy elements' by next to nothing, and Bi's in Bi₂Se₃ by over half.", "The remaining notes are on the crystal's structure and ground state.", "The gap in r²SCAN+rVV10 is typically 20 to 30% too narrow, by our tests."], "values": {"sites": {"Sb": {"isomer_shift_mm_per_s": 1.17, "quadrupole_coupling_mm_per_s": -2.46, "Vzz_1e21_V_per_m2": 5.62, "asymmetry": 0.33, "Vzz_axis": "at 83° to its shortest bond (to Sc)"}}}, "structure": {"cell": {"a": 7.991, "b": 17.028, "c": 7.439}, "sites": [["Cs", "8j", 0.232, 0.1788, 0], ["K", "4a", 0, 0, 0.25], ["Sc", "4b", 0.5, 0, 0.25], ["Sb", "8j", 0.1934, 0.4064, 0]], "relaxed_in": "r²SCAN+rVV10", "starting_structure": "a guess, made by putting other elements into another crystal's structure, and relaxing or resizing it with learned potentials"}, "ground_state": {"method": "r²SCAN+rVV10", "program": "dft", "energy_above_hull_meV_per_atom": 0, "magnetic_order": "none"}, "notes_on_the_results": {"notes": ["By Löwdin's projections, Sb's valence shell holds 1.64 s and 4.24 p electrons, of which the p orbital along the axis of Vzz holds 1.41 electrons, and the two across it 1.41 each on average. These counts move charge from anions to cations, so they compare only between sites with like neighbours, and to about 0.03 electron. In our tests an imbalance of under 0.2 electron followed the gradient poorly. In a few test crystals an s electron was worth about −19 mm/s of shift, and a p electron +1."]}, "run_times": {"this_property": ["r²SCAN+rVV10 single point with electric field gradients (12 atoms, 75 k-points): 69 s on 4 vCPUs (Intel Xeon).", "r²SCAN+rVV10 single point (12 atoms, 75 k-points): 59 s on 4 vCPUs (Intel Xeon).", "Together these used 8.5 vCPU-minutes."]}}